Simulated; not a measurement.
{"reaction": "Ta(NMe2)5 + H2 → TaH(NMe2)4 + HNMe2", "what": "Exchange of NMe2 in pentakis(dimethylamido)tantalum (PDMAT) with H2, in the gas", "ligands": {"NMe2": "dimethylamido"}, "about": "Each species is calculated as one uncharged molecule in vacuum, in its lowest form found, whatever its form in a real solid, liquid or vapour. Molecules are chosen to fill series, and some have never been made.", "series": ["Exchange of X in TaX5 with H2, in the gas", "Exchange of NMe2 in Ta(NMe2)5 with a co-reactant, in the gas"], "method": {"program": "The DFT code, in Gaussian basis sets, with all electrons and scalar relativity (X2C).", "structures": "Shapes, conformers and spins were searched with the learned potential OrbMol-v2. The lowest few of each spin were then relaxed in PBE0-D3(BJ), which also gave the harmonic vibrations. That used x2c-TZVPPall on C and H, and the energies' basis on other atoms.", "energies": "Single points on those structures, each with a search for lower electronic states, in x2c-TZVPPall (quadruple zeta from K on) with added diffuse functions, and with no counterpoise correction. Open shells are unrestricted, and so is a singlet where that lowers it. Each species has the spin that is lowest in ωB97M-V, which is the main method. ωB97M(2) is a double hybrid.", "thermal_terms": "An ideal gas at 1 bar, of rigid rotors with PBE0-D3(BJ)'s unscaled harmonic vibrations. The entropy of modes under about 100 cm⁻¹ is damped by Grimme's formula. Only one conformer counts, so entropies and free energies of floppy molecules are rough. All the methods share these terms, and the spin–orbit shift.", "charges_and_bond_orders": "Intrinsic charges and spin populations come from the DFT code's own form of intrinsic atomic orbitals, and bond orders are Wiberg–Mayer indices in similar orbitals.", "spin_orbit_coupling": "Its shift is that of self-consistent two-component PBE0, in a triple-zeta basis with spin–orbit core potentials on heavy atoms. A light degenerate radical has its first-order lowering instead, and a free F, Cl or Br atom has its hydride's shift plus that lowering (an atom's from the DFT code's built-in PBE atom)."}, "check_against_measurements": "This reaction counts as unchecked, as the check had too few cases like it. On 30 measured exchange enthalpies (nearly all the mean, per ligand, of replacing all of a centre's halides, methyls or hydrides with HF or water), ωB97M-V is off by a mean of 5 kJ/mol (11%), and passes the marks that were set beforehand.", "check_of_the_search": "Of 139 random reactions that were searched again, with 2.5 times the effort and other random starts, 0 of 263 species and 2 of 32 saddles came out over 4 kJ/mol lower. The largest fall in a barrier was 41 kJ/mol (13%). The reaction enthalpies moved by a mean of 0.1 kJ/mol (0.04%). That leaves out 1 whose repeat hadn't ended.", "products_less_reactants": {"enthalpy_at_298_K_kJ_per_mol": {"ωB97M-V": 53.8, "PBE0-D3(BJ)": 48.2, "r²SCAN-D4": 59.8, "ωB97M(2)": 59.3}, "agreement": "The 4 values agree on its sign. They span 12 kJ/mol, or 22% of ωB97M-V's.", "its_parts_kJ_per_mol": {"ωB97M-V electronic energy": 39.8, "spin–orbit shift": -0.3, "PBE0-D3(BJ) zero-point energy": 19.4, "heating to 298 K": -5.2}, "PBE0-D3(BJ)_entropy_at_298_K_J_per_mol_K": 77, "ωB97M-V_Gibbs_energy_at_1_bar_kJ_per_mol": {"298 K": 31, "500 K": 17, "700 K": 5}, "D3(BJ)_dispersion's_part_of_PBE0's_value_kJ_per_mol": 26.4}, "barrier": {"path": "One step, in the reactant's spin, in which one molecule of the co-reactant binds to the centre, and passes a hydrogen to the leaving ligand's donor atom. No other mechanism was searched, and one may be faster.", "search": "It's the lowest found in 48 tries with the learned potential OrbMol-v2, refined in PBE0-D3(BJ). Only the potential's own saddle, which lies close by, was followed downhill to both sides.", "check_against_measurements": "This kind of step is unchecked, as the check had no such case. A check on 9 measured activation energies (of β-hydride elimination from alkyls of B, Al and Ga, and of the decay of SiH4, Si2H6 and GeH4) missed its marks, as only 5 gave a saddle in PBE0. With ωB97M-V added for such saddles, 9 of the same cases give one, and ωB97M-V is off by a mean of 10 kJ/mol (6.3%), and most on Si2H6, whose saddle lies under its products. Its changes between like molecules are 83% off, and too few are clear for a verdict.", "from_the_separate_reactants_to_the_saddle_without_tunnelling": {"enthalpy_at_298_K_kJ_per_mol": {"ωB97M-V": 96.1, "PBE0-D3(BJ)": 80.1, "r²SCAN-D4": 84.4, "ωB97M(2)": 90.9}, "agreement": "The 4 values agree on its sign. They span 16 kJ/mol, or 17% of ωB97M-V's.", "its_parts_kJ_per_mol": {"ωB97M-V electronic energy": 89.8, "spin–orbit shift": 0.6, "PBE0-D3(BJ) zero-point energy": 13.1, "heating to 298 K": -7.4}, "PBE0-D3(BJ)_entropy_at_298_K_J_per_mol_K": -113, "ωB97M-V_Gibbs_energy_at_1_bar_kJ_per_mol": {"298 K": 130, "500 K": 155, "700 K": 181}, "D3(BJ)_dispersion's_part_of_PBE0's_value_kJ_per_mol": -8.3}, "saddle_in_PBE0-D3(BJ)": {"imaginary_wavenumber_cm⁻¹": 1041, "breaking": [{"bond": "H–H", "length_Å": 0.958, "order": 0.49}, {"bond": "Ta–N", "length_Å": 2.225, "order": 0.47}], "forming": [{"bond": "N–H", "length_Å": 1.446, "order": 0.3}, {"bond": "Ta–H", "length_Å": 2.055, "order": 0.22}], "moving_hydrogen's_intrinsic_charge_e": 0.17, "centre's_intrinsic_charge_e": 1.48, "atoms_Å": "Ta 0.000 0.000 0.000; C 1.604 2.867 -0.069; N 0.351 2.180 -0.276; C -0.612 3.064 -0.889; H 2.145 3.036 -1.013; H 2.251 2.288 0.587; H 1.448 3.855 0.386; H -1.592 2.593 -0.927; H -0.703 4.011 -0.336; H -0.325 3.327 -1.918; C -1.668 -2.554 0.657; N -0.379 -1.904 0.576; C 0.636 -2.885 0.899; H -2.475 -1.849 0.485; H -1.811 -3.015 1.645; H -1.752 -3.365 -0.082; H 0.603 -3.728 0.194; H 0.474 -3.306 1.901; H 1.630 -2.449 0.860; C 3.029 -0.187 0.185; N 1.792 -0.095 0.927; C 2.047 -0.130 2.342; H 3.733 0.607 0.475; H 3.536 -1.145 0.375; H 2.857 -0.107 -0.887; H 1.116 -0.135 2.908; H 2.618 -1.029 2.619; H 2.639 0.739 2.670; C 0.263 -1.720 -2.536; N 0.426 -0.430 -1.902; C 0.921 0.530 -2.864; H 1.215 -2.076 -2.952; H -0.449 -1.659 -3.371; H -0.103 -2.458 -1.826; H 1.065 1.502 -2.400; H 0.221 0.645 -3.703; H 1.879 0.197 -3.288; C -2.886 0.787 1.027; N -1.990 0.381 -0.024; C -2.745 0.173 -1.244; H -2.359 0.909 1.971; H -3.379 1.741 0.783; H -3.687 0.048 1.177; H -3.507 -0.611 -1.117; H -3.282 1.088 -1.536; H -2.099 -0.115 -2.071; H -0.311 1.095 1.712; H -0.086 1.725 1.026"}}, "rates": {"method": "Transition-state theory for this one path, with no tunnelling or recrossing, for a free precursor molecule in 100 Pa of the co-reactant. It's capped where the step or its reverse would outrun the collisions of hard spheres 5 Å across. It's the forward rate alone, in the high-pressure limit, so a small molecule at a reactor's pressure can be far slower, and a surface far faster. The rates aren't checked against measurements, and an error of 10 kJ/mol changes one 8-fold at 300 °C. The methods share their entropies, whose error can be tenfold too, and isn't in the spread.", "200 °C": {"log10_of_the_rate_per_s": {"ωB97M-V": -6.7, "PBE0-D3(BJ)": -5.0, "r²SCAN-D4": -5.4, "ωB97M(2)": -6.1}, "spread_across_methods_in_powers_of_ten": 1.8, "in_ωB97M-V": {"set_by": "the saddle", "ΔH_kJ_per_mol": 93, "log10_of_the_prefactor_of_exp(−ΔH/RT)_per_s": 3.5}}, "300 °C": {"log10_of_the_rate_per_s": {"ωB97M-V": -4.9, "PBE0-D3(BJ)": -3.4, "r²SCAN-D4": -3.8, "ωB97M(2)": -4.4}, "spread_across_methods_in_powers_of_ten": 1.5, "in_ωB97M-V": {"set_by": "the saddle", "ΔH_kJ_per_mol": 92, "log10_of_the_prefactor_of_exp(−ΔH/RT)_per_s": 3.5}}, "400 °C": {"log10_of_the_rate_per_s": {"ωB97M-V": -3.6, "PBE0-D3(BJ)": -2.4, "r²SCAN-D4": -2.7, "ωB97M(2)": -3.2}, "spread_across_methods_in_powers_of_ten": 1.2, "in_ωB97M-V": {"set_by": "the saddle", "ΔH_kJ_per_mol": 91, "log10_of_the_prefactor_of_exp(−ΔH/RT)_per_s": 3.4}}}, "species": [{"species": "Ta(NMe2)5", "name": "pentakis(dimethylamido)tantalum (PDMAT)", "formula": "C10H30N5Ta", "spin": "singlet", "starts_relaxed": {"by the learned potential": 40, "by DFT, until clearly higher": 1}, "in_PBE0-D3(BJ)": {"bonds_to_the_centre": [{"ligand": "NMe2", "count": 2, "distances_Å": {"Ta–N": 2.023}, "bond_order": 0.9, "relaxed_force_constant_N_per_m": 278, "ligand's_intrinsic_charge_e": -0.32}, {"ligand": "NMe2", "count": 2, "distances_Å": {"Ta–N": 2.039}, "bond_order": 0.9, "relaxed_force_constant_N_per_m": 269, "ligand's_intrinsic_charge_e": -0.32}, {"ligand": "NMe2", "count": 1, "distances_Å": {"Ta–N": 1.98}, "bond_order": 1.0, "relaxed_force_constant_N_per_m": 355, "ligand's_intrinsic_charge_e": -0.27}], "angles_degrees": {"N–Ta–N": [86, 87, 102, 109, 142, 157]}, "centre's_charge_e": {"intrinsic": 1.53, "Bader": 2.69}, "dipole_moment_D": 0.72, "highest_filled_level_eV": -5.47, "orbital_gap_eV": 5.19, "zero_point_energy_kJ_per_mol": 1076.7, "entropy_at_298_K_J_per_mol_K": 671, "strongest_harmonic_infrared_bands_[cm⁻¹,km/mol]": [[989, 526], [999, 182], [2959, 328], [2969, 649], [2991, 366]], "atoms_Å": "Ta 0.000 0.000 0.000; C 0.875 2.609 1.448; N 0.380 1.970 0.260; C 0.035 2.936 -0.751; H 1.724 3.271 1.224; H 1.204 1.869 2.178; H 0.106 3.235 1.929; H -0.372 2.451 -1.640; H -0.714 3.664 -0.403; H 0.921 3.510 -1.059; C -1.604 -1.699 2.048; N -0.638 -1.646 0.986; C -0.035 -2.935 0.759; H -2.110 -0.739 2.160; H -1.140 -1.949 3.015; H -2.368 -2.468 1.859; H -0.792 -3.669 0.448; H 0.452 -3.338 1.660; H 0.721 -2.885 -0.025; C 2.962 0.353 0.398; N 1.797 -0.344 0.899; C 2.120 -1.002 2.137; H 3.342 1.089 1.121; H 3.780 -0.353 0.197; H 2.738 0.882 -0.529; H 1.238 -1.472 2.567; H 2.893 -1.773 1.998; H 2.519 -0.290 2.875; C 1.514 -1.297 -2.296; N 0.389 -0.490 -1.879; C -0.408 -0.083 -3.015; H 2.148 -0.749 -3.006; H 1.178 -2.214 -2.797; H 2.129 -1.579 -1.442; H -1.269 0.503 -2.697; H -0.776 -0.955 -3.572; H 0.184 0.525 -3.713; C -2.659 1.672 0.442; N -1.961 0.546 -0.118; C -2.913 -0.414 -0.632; H -1.963 2.372 0.898; H -3.243 2.209 -0.320; H -3.375 1.353 1.216; H -3.607 -0.761 0.146; H -3.522 0.033 -1.431; H -2.410 -1.290 -1.043"}}, {"species": "H2", "name": "hydrogen", "formula": "H2", "smiles": "[H][H]", "spin": "singlet"}, {"species": "TaH(NMe2)4", "name": "tetrakis(dimethylamido)hydridotantalum", "formula": "C8H25N4Ta", "spin": "singlet", "starts_relaxed": {"by the learned potential": 32, "by DFT, until clearly higher": 2}, "in_PBE0-D3(BJ)": {"bonds_to_the_centre": [{"ligand": "H", "count": 1, "distances_Å": {"Ta–H": 1.773}, "bond_order": 0.8, "relaxed_force_constant_N_per_m": 183, "ligand's_intrinsic_charge_e": -0.28}, {"ligand": "NMe2", "count": 2, "distances_Å": {"Ta–N": 2.02}, "bond_order": 0.94, "relaxed_force_constant_N_per_m": 310, "ligand's_intrinsic_charge_e": -0.28}, {"ligand": "NMe2", "count": 2, "distances_Å": {"Ta–N": 1.985}, "bond_order": 0.98, "relaxed_force_constant_N_per_m": 332, "ligand's_intrinsic_charge_e": -0.28}], "angles_degrees": {"H–Ta–N": [75, 82, 119, 121], "N–Ta–N": [95, 96, 97, 120, 157]}, "centre's_charge_e": {"intrinsic": 1.4, "Bader": 2.56}, "dipole_moment_D": 1.84, "highest_filled_level_eV": -5.89, "orbital_gap_eV": 5.59, "zero_point_energy_kJ_per_mol": 879.4, "entropy_at_298_K_J_per_mol_K": 606, "strongest_harmonic_infrared_bands_[cm⁻¹,km/mol]": [[995, 331], [1805, 261], [2978, 501], [2984, 302], [3019, 279]], "atoms_Å": "Ta 0.000 0.000 0.000; H -1.030 0.412 -1.383; C -2.742 0.321 1.313; N -1.770 -0.599 0.767; C -2.429 -1.809 0.330; H -3.501 0.601 0.568; H -3.271 -0.136 2.161; H -2.261 1.234 1.662; H -1.710 -2.520 -0.077; H -2.948 -2.290 1.171; H -3.181 -1.606 -0.445; C 0.711 2.718 1.219; N 0.369 1.330 1.427; C 0.330 0.994 2.830; H 0.762 2.945 0.155; H -0.036 3.382 1.674; H 1.682 2.959 1.673; H -0.405 1.609 3.367; H 0.048 -0.050 2.973; H 1.306 1.156 3.308; C 0.811 -2.622 1.262; N 0.852 -1.791 0.081; C 1.599 -2.423 -0.982; H 1.818 -2.801 1.662; H 0.207 -2.159 2.043; H 0.368 -3.603 1.041; H 1.633 -1.781 -1.861; H 1.140 -3.377 -1.274; H 2.630 -2.640 -0.669; C 2.650 0.854 -0.939; N 1.263 0.794 -1.356; C 1.113 1.336 -2.679; H 3.020 1.888 -0.925; H 3.298 0.284 -1.619; H 2.781 0.442 0.065; H 1.720 0.782 -3.411; H 1.445 2.384 -2.723; H 0.070 1.288 -2.987"}}, {"species": "HNMe2", "name": "dimethylamine", "formula": "C2H7N", "smiles": "CNC", "spin": "singlet"}], "run_times": ["search over shapes, conformers and spins, with the learned potential OrbMol-v2, 4 runs (2 to 46 atoms): 10 to 579 s each on 4 vCPUs (AMD EPYC).", "PBE0-D3(BJ) relaxations and vibrations, in the DFT code, 2 runs (38 to 46 atoms): 586 to 721 s each on 16 vCPUs (AMD EPYC).", "single points in four functionals, with PBE0's charges and bond orders, in the DFT code, 2 runs (38 to 46 atoms): 241 to 329 s each on 16 vCPUs (AMD EPYC).", "PBE0-D3(BJ) relaxations and vibrations, in the DFT code, 2 runs (2 to 10 atoms): 3 to 17 s each on 4 vCPUs (AMD EPYC).", "single points in four functionals, with PBE0's charges and bond orders, in the DFT code, 2 runs (2 to 10 atoms): 10 to 28 s each on 4 vCPUs (AMD EPYC).", "PBE0 single points without and with spin–orbit coupling, in the DFT code, 3 runs (38 to 48 atoms): 18 to 49 s each on 16 vCPUs (AMD EPYC).", "PBE0 single points without and with spin–orbit coupling, in the DFT code, 2 runs (2 to 10 atoms): 3 to 4 s each on 4 vCPUs (AMD EPYC).", "search for the saddle point, with the learned potential OrbMol-v2 (48 atoms): 1,625 s on 4 vCPUs (Intel Xeon).", "PBE0-D3(BJ) saddle search and vibrations, in the DFT code (48 atoms): 599 s on 32 vCPUs (AMD EPYC).", "single points in four functionals, with PBE0's charges and bond orders, in the DFT code (48 atoms): 312 s on 32 vCPUs (AMD EPYC)."]}